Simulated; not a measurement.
{"formula": "Na3Bi", "space_group": "P-3c1", "property": "point defect", "of": {"defect": "Na vacancy", "site": ["Na", "12g", 0.0239, 0.3467, 0.4166]}, "method": {"name": "HSE06 supercell at one k-point, with the atoms held where r²SCAN+rVV10 left them after a search in PBEsol, and corrected for its size", "program": "VASP 6.6.1, with our DFT code for the band gap and the permittivities, and pydefect 0.10.1 for the correction"}, "notes": ["A shallow level's depth isn't the hybrid's own, since the model takes its mass and permittivity from the study in r²SCAN.", "The remaining notes are on the crystal's structure and ground state.", "Without spin–orbit coupling, the gap in r²SCAN+rVV10 of a compound of Pb, Bi or Po can be far wider than the real one, as it is in PbTe and Bi₂Te₃.", "With spin–orbit coupling a gap in r²SCAN+rVV10 is usually too narrow, so it needn't be nearer the real one than the gap without."], "caution": "Some of these results are doubtful; see the notes after them.", "structure": {"cell": {"a": 9.35, "c": 9.584}, "sites": [["Na", "2a", 0, 0, 0.25], ["Na", "4d", "1/3", "2/3", 0.2169], ["Na", "12g", 0.0239, 0.3467, 0.4166], ["Bi", "6f", 0.6651, 0, 0.25]], "relaxed_in": "r²SCAN+rVV10", "starting_structure": "a calculated one from the Materials Cloud three-dimensional crystals database, as copied in the data set Massive Atomic Diversity"}, "values": {"host_band_gap_eV": 0.23, "stable_charges": [0, -1], "transition_levels": [{"charges": "0/-1", "above_valence_band_eV": 0.07, "below_conduction_band_eV": 0.16, "kind": "shallow acceptor"}]}, "ground_state": {"method": "r²SCAN+rVV10", "program": "our DFT code", "energy_above_hull_meV_per_atom": 0, "magnetic_order": "none"}, "notes_on_the_results": {"notes": ["Charges from +1 to −1 were calculated, in a supercell of 72 atoms whose images lie 9.6 Å apart. There, at one mean-value k-point, away from Γ, VASP relaxed 13 defect structures with PBEsol, and then, with r²SCAN+rVV10, the best at each charge that the defect held. A relaxation stops, often at its first step in the second functional, once it is predicted to gain under 4 meV more in the first or 8 meV in the second, and that gain is counted. One that runs out of steps may have up to 50 meV left. The size correction (after Kumagai and Oba) uses a static permittivity taken as 13.1 to 14.7 by axis. In our DFT code's perturbation theory with r²SCAN a polar vibration is too near zero in frequency to fix the permittivity, and that vibration is taken as real and very soft. That functional gives this crystal a direct gap of only 0.29 eV, so the permittivity is a rough one, from a coarse k-mesh that avoids the points of high symmetry. Of three sites it is on the one that is lowest at a charge of −1, by 0.13 and 0.14 eV in PBEsol. Its other charges were started only there, and on another site its levels may differ.", "VASP then ran HSE06 on two of the defect's structures and on the perfect cell, with the atoms held. Those are the states that were stable in r²SCAN or might become so, and the hybrid hasn't tested any other charge. The valence-band top is the perfect cell's highest level, moved by r²SCAN's step from its k-point to the true top, and the gap of 0.2 eV is HSE06's by our DFT code. Spin–orbit coupling is left out, and may narrow that gap by up to about 1 eV.", "As the Fermi level rises through the gap, the defect's charge goes from 0 to −1. (0/−1) is shallow: no deeper state of its hole was found, and a hydrogen-like model with a calculated band mass of 1 free-electron masses binds it by roughly 0.07 eV. No positive state was found to be stable in the gap.", "Counting from the valence-band top, the study from r²SCAN+rVV10's energies, in the same gap, has (0/−1) shallow, about 0.07 eV from the valence-band top by a hydrogen-like model.", "At a charge of −1, its 4 nearest Bi (at first 3.20 to 3.67 Å away) move about 0.15 Å outwards, and its 7 nearest Na (at first 3.22 to 3.52 Å away) move by up to 0.4 Å inwards.", "In HSE06 some of the charge is in a band at a charge of 0, so that state is left out.", "These further numbers aren't settled. A state at a charge of 0 isn't counted, since some of the charge is in a band. If it is counted, then by HSE06's own states, at 0 and −1, (0/−1) lies 0.10 eV above the valence-band top. The energy of so spread a hole depends on the cell. At its one k-point, the perfect crystal's highest filled level lies 0.07 eV below the valence-band top, and the hole gains up to 0.06 eV by exchange with itself."], "on_the_method": {"known_error": "This sort of defect wasn't checked systematically, but donors' levels deeper than 0.1 eV were 0.3 eV from measured ones on average, and anion vacancies' 0.5 eV."}}, "run_times": {"this_property": ["Our DFT code, r²SCAN single point (24 atoms, 18 k-points): 17 s on 4 vCPUs (AMD EPYC).", "Our DFT code, r²SCAN single point (24 atoms, 4×4×4 k-mesh): 10 s on 16 vCPUs (AMD EPYC).", "Our DFT code, r²SCAN single point with band energies (24 atoms, 48 k-points, bands at 39 k-points): 16 s on 16 vCPUs (AMD EPYC).", "Our DFT code, r²SCAN single point with band energies, 2 runs (24 atoms): 25 s (3×3×3 k-mesh, bands at 4 k-points) and 31 s (48 k-points, bands at 3 k-points) on 4 vCPUs.", "Our DFT code, HSE06 single point (24 atoms, 3×3×3 k-mesh): 57 s on 32 vCPUs (AMD EPYC).", "Our DFT code, HSE06 single point with band energies, 2 runs (24 atoms, 3×3×3 k-mesh, bands at 4 k-points): 3.7 to 4.2 min each on 32 vCPUs (Intel Xeon).", "Our DFT code, r²SCAN DFPT permittivity and Born charges with their ground state (24 atoms, 18 k-points): 10 min on 16 vCPUs (Intel Xeon).", "Our DFT code, r²SCAN DFPT Γ-point phonons with their ground state (24 atoms, 18 k-points): 38 min on 16 vCPUs (Intel Xeon).", "pydefect, finite-size charge corrections, 16 runs: 2 to 3 s each on 4 vCPUs, summing to 43 s.", "Its runs, timed or not, include those on the perfect crystal, and the semilocal search for the defect's structures."]}}